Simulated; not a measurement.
{"formula": "NbMo3Fe8", "space_group": "P3m1", "property": "magnetic ground state among collinear orders", "method": {"name": "r²SCAN", "program": "dft", "known_error": "On metals of V to Ni other than oxides and halides in our tests, it told rightly whether a magnet has a net moment or is an antiferromagnet in 82 of 96, made strong magnets' net moments 14% too large on average, and gave moments to 13 of 22 that have no magnetic order. Its competing phases and elements may have used any of our builds. Put on one zero, their energies agreed within 0.13 meV per atom in nine of ten, but about one magnetic run in fifty ended in another state."}, "notes": ["The moments are spins alone, and a site's is that within a sphere whose radius is about 0.4 of its atom's shortest bond.", "A label such as Mo1 counts that element's sites, in the structure's order.", "The polarisation is averaged over about 0.1 eV.", "Moments that are too large can reverse the polarisation's sign, as they do in iron.", "r²SCAN puts the magnetic metals Cr, Fe and Co too low in energy beside many of their compounds, so one that has been made can seem unstable, most of all where that element is among its competing phases.", "In our tests r²SCAN made most magnetic metals' net moments too large, a few by over half. A weak moment can be several times too large, and even a large one may not be real."], "caution": "Some of these results are doubtful; see the notes after them.", "structure": {"cell": {"a": 4.825, "c": 7.876}, "sites": [["Nb", "1a", 0, 0, 0], ["Mo", "1a", 0, 0, 0.3844], ["Mo", "1b", "1/3", "2/3", 0.4991], ["Mo", "1b", "1/3", "2/3", 0.8741], ["Fe", "1c", "2/3", "1/3", 0.4387], ["Fe", "1c", "2/3", "1/3", 0.938], ["Fe", "3d", 0.4972, 0.5028, 0.1905], ["Fe", "3d", 0.8358, 0.1642, 0.6875]], "relaxed_in": "r²SCAN", "starting_structure": "a calculated one from the Alexandria database"}, "values": {"magnetic_order": "ferromagnetic", "kind_of_order_is_decided_in_this_method": true, "net_moment_μB_per_formula_unit": 21.0, "magnetisation_T": 1.54, "site_moments_μB": {"Nb": -0.23, "Mo1": 0.16, "Mo2": 0.15, "Mo3": 0.42, "Fe1": 2.72, "Fe2": 2.69, "Fe3": 2.66, "Fe4": 2.7}, "spin_polarisation_at_fermi_level_percent": 3, "list_of_orders": [{"order": "parallel spins", "energy_meV_per_magnetic_atom": 0}, {"order": "spins opposed in all of the Fe1–Fe3 pairs at 2.41 Å, none of the Fe1–Fe4 pairs at 2.42 Å, none of the Fe2–Fe4 pairs at 2.43 Å and none of the Fe2–Fe3 pairs at 2.44 Å", "energy_meV_per_magnetic_atom": 22}, {"order": "spins opposed in none of the Fe1–Fe3 pairs at 2.41 Å, none of the Fe1–Fe4 pairs at 2.42 Å, all of the Fe2–Fe4 pairs at 2.43 Å and none of the Fe2–Fe3 pairs at 2.44 Å", "energy_meV_per_magnetic_atom": 26}]}, "ground_state": {"method": "r²SCAN", "program": "dft", "energy_above_hull_meV_per_atom": 120}, "notes_on_the_results": {"notes": ["By their coarse meshes of k-points, the list's energies can be several meV off.", "This is the lowest state found from 20 collinear starts. The list's distances and energies, per Fe, are from rougher runs with fewer k-points, on the structure relaxed from parallel spins. With the two compared states relaxed and with the full k-points, the best other state lies 17.6 meV per Fe higher. The list leaves out further states, from +29 up."]}}